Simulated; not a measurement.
{"title": "the first reaction of I• near the Ge–Si back bond of (*Si)GeI₃, on Si(111), with one H on each top Si atom", "sort": "an etchant's first reaction at a bond", "process": "chemical etching, by neutral molecules or atoms in a vacuum, with no ions, light or solvent", "equation": "the surface + I(g) → I (on the site's own Ge72), with the surface's Ge72–I73 parted", "notation": "A star marks an atom that is bound to the rest of the solid, a dot a dangling bond, and (g) one molecule or atom in the gas.", "surface": "Si(111), with one H on each top Si atom. In place of one H, a further Ge atom with I, I and I was bound to the surface.", "molecules": ["I, iodine atom"], "method": {"slab": "The slab was cut from the bulk crystal, with 3 bilayers and an H-capped back. The lowest bilayer and its H are held. For this record DFT relaxed all but the 27 held atoms of the slab's 75 (GeSi₅₄H₁₇I₃), in a periodic cell of 11.53 by 11.53 Å at 120° (1.15 nm²) that is 27.5 Å high.", "dft": "Plane-wave PAW DFT, with a cutoff of 510 eV (around which the plane waves fade out), a 2×2 mesh of k-points shifted from Γ by 0.5 and 0.5 of a step, Gaussian smearing of 0.01 eV and a dipole correction. Each gas is one molecule in a box, at the same cutoff. Structures were converged on r²SCAN+rVV10's own forces, to 0.03 eV/Å unless a doubt says otherwise, by our optimiser, in which a learned potential only chooses the next point. Each energy is then a single point with a search for lower electronic states, magnetic ones included. The values in HSE06-D3(BJ), rev-vdW-DF2 and RPBE are such single points on r²SCAN+rVV10's structures, and not those methods' own minima or saddles. RPBE has no dispersion term, so can put a state that dispersion binds, as it does a large adsorbed molecule, far too high.", "search": "Paths were searched with the potential PET-MAD (PET-MAD-S 1.6, learned from r²SCAN without spin), with D3(BJ) added. From 2 choices of reacting atoms it relaxed 109 poses with the bonds half made, tried to climb from 17 of them to saddles, and drove the bonds from 10 other starts, and found 11 paths, repeats included. The choices were of these sorts: at the reacting atom; at its neighbour. 4 of the lowest paths were then tried in DFT. The record gives one that runs downhill from the gas if there is one, and otherwise the lowest, preferring those without side reactions. Each saddle has a negative curvature in DFT, and was followed down on both sides. A lower path, or another reaction altogether, may exist. Any barrier between the gas and the path's start wasn't searched for in DFT. Beside those counts, a second search from 29 new starts, with another learned potential, offered DFT no further path. Paths that begin after some other reaction were refused.", "clusters": "A value “on a cluster” is the slab's in HSE06-D3(BJ), plus the named method's less HSE06-D3(BJ)'s on H3GeI4Si, which is cut from each structure around the reacting atoms, with H on its 3 cut bonds. A gas is its own cluster. Those runs are the DFT code's, all-electron and scalar-relativistic, with the functionals in x2c-TZVPPall with added diffuse functions, and with no counterpoise correction. CCSD(T) is on restricted Hartree–Fock orbitals, with a frozen core and frozen natural orbitals, in x2c-TZVPPall, and MP2 adds the step to x2c-QZVPPall with diffuse functions, without extrapolating. Whatever the cluster leaves out, such as most of a molecule's binding by dispersion, stays the hybrid's. As a test of the cut, the change from r²SCAN+rVV10 to HSE06-D3(BJ) in the barrier differs by 0.05 eV between cluster and slab, or 6% of that value.", "zero_point_terms": "They are harmonic, from the vibrations of 6 atoms at and around the reacting bonds, with all the others held.", "warnings": "The optimiser's points go through the program's interface for dynamics, which can warn of a trajectory's energy whenever the search jumps to an unrelated structure. A real change of electronic state at a given structure shows against its single point, and is then listed as a doubt."}, "known_errors": ["For five abstractions of H from silanes and germane by H or Br atoms in the gas, whose measured activation energies are 0.03 to 0.22 eV, r²SCAN+rVV10 and HSE06-D3(BJ) gave no barrier, and CCSD(T) on r²SCAN+rVV10's paths was 67% too low, so all missed our mark. The highest step of one atom's removal didn't predict the measured activation energies of eight whole etches of Si and SiO₂, and missed our mark. Three of those, all by halogens or their atoms, had a stage for which no path to a stable product was found, and the other five were off by 0.8 eV on average (about 80%).", "In a random 44 steps with a whole barrier, a harder search from another seed moved that by a mean 0.04 eV (3%), and lowered no highest saddle by over 0.05 eV, but in two it found only a barrier 0.3 or 0.5 eV (5 or 48%) higher. Of eight with a partial or stray path, it lowered one by 1.05 eV (75% of those barriers' mean). Of 11 with no barrier, it gave a saddle in one. ", "Energies are electronic ones, extrapolated to no smearing, with no zero-point, thermal or entropy terms and no spin–orbit coupling. They hold for this slab and coverage, and the slab's size wasn't varied for this case.", "Only this bond was searched, so the etchant may react more easily at another. "], "doubts": ["Semilocal DFT spreads an unpaired electron too widely, which usually lowers a radical's barriers, and can remove them.", "Spin–orbit coupling is left out. It lowers a free halogen atom more than a bound one, so energies from the gas are too low, slightly for Cl and most for I.", "Some of these results are doubtful; see the notes after them."], "reacting_bonds": {"mechanism_searched": "A search for the cleavage of just this bond found no path from the whole etchant and surface. So this one asked only for the radical's binding to either of its atoms, and the equation tells what followed.", "how_the_search_began": "at the reacting atom", "bonds_to_form": ["Ge72–I76"]}, "outcome": "One saddle was found on the path. In the adsorbed complex I76 is partly bonded to H70, at 2.07 Å. That counts as adsorption, since Si53–H70 only stretches from 1.49 to 1.59 Å.", "values": [{"quantity": "barrier", "definition": "The energy of the saddle less that of the path's start.", "eV": {"r²SCAN+rVV10": 0.79, "CCSD(T) on a cluster": 1.27, "HSE06-D3(BJ)": 0.98, "rev-vdW-DF2": 0.59, "RPBE": 0.8, "ωB97M-V on a cluster": 1.43}, "agreement": "The slab's 3 methods with dispersion span 0.39 eV, or 49% of r²SCAN+rVV10's value.", "zero_point_term_to_add_eV": {"r²SCAN+rVV10": -0.01}}, {"quantity": "saddle's energy from the gas", "definition": "The energy of the saddle less that of the reactants apart. It's negative where the saddle lies below the gas's level.", "eV": {"r²SCAN+rVV10": 0.24, "CCSD(T) on a cluster": 0.9, "HSE06-D3(BJ)": 0.39, "rev-vdW-DF2": -0.02, "RPBE": 0.57, "ωB97M-V on a cluster": 1.01}, "agreement": "The slab's 3 methods with dispersion lie on both sides of zero, and span 0.41 eV, or 171% of r²SCAN+rVV10's value. RPBE, without dispersion, has the same sign as r²SCAN+rVV10.", "zero_point_term_to_add_eV": {"r²SCAN+rVV10": -0.01}}, {"quantity": "reverse barrier", "definition": "The energy of the saddle less that of the path's end.", "eV": {"r²SCAN+rVV10": 0.81, "CCSD(T) on a cluster": 1.31, "HSE06-D3(BJ)": 1.01, "rev-vdW-DF2": 0.61, "RPBE": 0.78, "ωB97M-V on a cluster": 1.46}, "agreement": "The slab's 3 methods with dispersion span 0.40 eV, or 49% of r²SCAN+rVV10's value.", "zero_point_term_to_add_eV": {"r²SCAN+rVV10": -0.01}}, {"quantity": "adsorption energy", "definition": "The energy of the path's start less that of the reactants apart. It's negative where the gas binds, before it reacts. Only places near the reacting sites were searched.", "eV": {"r²SCAN+rVV10": -0.54, "CCSD(T) on a cluster": -0.37, "HSE06-D3(BJ)": -0.59, "rev-vdW-DF2": -0.61, "RPBE": -0.22, "ωB97M-V on a cluster": -0.42}, "agreement": "The slab's 3 methods with dispersion agree on the sign, and span 0.07 eV, or 13% of r²SCAN+rVV10's value. RPBE, without dispersion, has the same sign as r²SCAN+rVV10.", "zero_point_term_to_add_eV": {"r²SCAN+rVV10": 0.01}}, {"quantity": "reaction energy", "definition": "The energy of the path's end less that of the reactants apart. It's negative where the step releases energy. The product is the minimum in which this path ends, and may not be the lowest.", "eV": {"r²SCAN+rVV10": -0.56, "CCSD(T) on a cluster": -0.41, "HSE06-D3(BJ)": -0.62, "rev-vdW-DF2": -0.63, "RPBE": -0.21, "ωB97M-V on a cluster": -0.45}, "agreement": "The slab's 3 methods with dispersion agree on the sign, and span 0.07 eV, or 12% of r²SCAN+rVV10's value. RPBE, without dispersion, has the same sign as r²SCAN+rVV10.", "zero_point_term_to_add_eV": {"r²SCAN+rVV10": 0.01}}], "rate_constants": {"about": "log₁₀ of rates in s⁻¹ over one saddle at one site, by harmonic transition-state theory. Each takes its method's energies, and r²SCAN+rVV10's quantum vibrations of the atoms that the zero-point terms cover, with those under 50 cm⁻¹ raised to that. The spread is that of the methods with dispersion. It isn't the whole error, since tunnelling, other paths, anharmonic motion and the other atoms' entropy are left out. None is given where a barrier is too low for the theory, or from a molecule that the method binds by under 3kT. They haven't been checked against measurements, and aren't rates of growth or etching.", "tables": [{"of": "From the gas over the saddle. It's for a free site and an ideal gas at 1 Torr, and holds while adsorbed molecules mostly desorb again. None is given where they would mostly fill the site.", "rates": [{"celsius": 25, "log10_per_second": {"r²SCAN+rVV10": null, "CCSD(T) on a cluster": -11.5, "HSE06-D3(BJ)": null, "rev-vdW-DF2": null, "RPBE": -6.0, "ωB97M-V on a cluster": -13.4}}, {"celsius": 250, "log10_per_second": {"r²SCAN+rVV10": 1.5, "CCSD(T) on a cluster": -4.8, "HSE06-D3(BJ)": 0.1, "rev-vdW-DF2": 4.0, "RPBE": -1.7, "ωB97M-V on a cluster": -5.9}, "spread_in_decades": 9.9}, {"celsius": 600, "log10_per_second": {"r²SCAN+rVV10": 2.5, "CCSD(T) on a cluster": -1.3, "HSE06-D3(BJ)": 1.7, "rev-vdW-DF2": 4.1, "RPBE": 0.6, "ωB97M-V on a cluster": -1.9}, "spread_in_decades": 6.0}]}, {"of": "From the path's start over the saddle. The molecule can desorb instead, so this doesn't rank gases by how readily they react.", "rates": [{"celsius": 25, "log10_per_second": {"r²SCAN+rVV10": -0.6, "CCSD(T) on a cluster": -8.9, "HSE06-D3(BJ)": -3.9, "rev-vdW-DF2": 2.6, "RPBE": -0.8, "ωB97M-V on a cluster": -11.5}, "spread_in_decades": 14.1}, {"celsius": 250, "log10_per_second": {"r²SCAN+rVV10": 5.1, "CCSD(T) on a cluster": 0.4, "HSE06-D3(BJ)": 3.2, "rev-vdW-DF2": 6.9, "RPBE": 4.9, "ωB97M-V on a cluster": -1.1}, "spread_in_decades": 8.0}, {"celsius": 600, "log10_per_second": {"r²SCAN+rVV10": 8.1, "CCSD(T) on a cluster": 5.3, "HSE06-D3(BJ)": 6.9, "rev-vdW-DF2": 9.2, "RPBE": null, "ωB97M-V on a cluster": 4.4}, "spread_in_decades": 4.8}]}, {"of": "Backwards from the path's end over the saddle.", "rates": [{"celsius": 25, "log10_per_second": {"r²SCAN+rVV10": -1.0, "CCSD(T) on a cluster": -9.5, "HSE06-D3(BJ)": -4.4, "rev-vdW-DF2": 2.4, "RPBE": -0.6, "ωB97M-V on a cluster": -12.0}, "spread_in_decades": 14.4}, {"celsius": 250, "log10_per_second": {"r²SCAN+rVV10": 4.9, "CCSD(T) on a cluster": 0.0, "HSE06-D3(BJ)": 2.9, "rev-vdW-DF2": 6.8, "RPBE": 5.1, "ωB97M-V on a cluster": -1.4}, "spread_in_decades": 8.2}, {"celsius": 600, "log10_per_second": {"r²SCAN+rVV10": 8.0, "CCSD(T) on a cluster": 5.1, "HSE06-D3(BJ)": 6.8, "rev-vdW-DF2": 9.1, "RPBE": 8.1, "ωB97M-V on a cluster": 4.2}, "spread_in_decades": 4.9}]}]}, "notes": ["HSE06-D3(BJ)'s values, and those on a cluster that build on them, are less sure, since the program warned of the saddle (gap may close, unstable filling)."], "states": {"about": "All of these are r²SCAN+rVV10's, unless a key names another method. An atom's number is its place in the cell, and a bonded neighbour is any atom within about 1.3 times the sum of the covalent radii, which at a saddle can be a mere contact. Energies count from the surface before the step, with any arriving gas far away. An imaginary wavenumber is from DFT's curvature along a direction that the optimiser's model gave, so its size is a lower limit. Bader's charges are left out where their basins were doubtful, and on a slab with covalent bonds between like atoms, where their signs can mislead. Löwdin's are on another scale, and are too positive by the electrons that their orbitals miss, as their mean shows. Atoms' moments are Hirshfeld's. A slab's gap and edges are those of the whole thin slab at its k-points, surface states and underside included, so they aren't the material's own. Those points omit Γ, so they can overstate even the slab's gap, and serve only to compare states. The dipole is the whole cell's, and is positive where its positive end is on top.", "in_order": [{"state": "the surface before the step", "is": "a minimum", "bonded_neighbours_Å": {"Ge72": "Si46 2.45, I73 2.55, I74 2.55, I75 2.55"}, "loewdin_charges_e": {"Ge72": 0.29, "mean of all atoms": 0.04}, "gap_eV": {"r²SCAN+rVV10": 1.41, "HSE06-D3(BJ)": 1.84}, "band_edges_from_the_vacuum_eV": {"r²SCAN+rVV10": {"highest_filled": -5.54, "lowest_empty": -4.14}, "HSE06-D3(BJ)": {"highest_filled": -5.79, "lowest_empty": -3.95}}, "dipole_e_Å": -0.32}, {"state": "the arriving gas", "is": "an atom of I", "bonded_neighbours_Å": {"I76": "none"}, "loewdin_charges_e": {"I76": 0.01, "mean of all atoms": 0.01}, "moments_muB": {"molecule": 1.0, "I76": 1.0}}, {"state": "the adsorbed complex", "is": "a minimum off the path, the lowest that was found with the gas whole, which may lie at another site", "energy_eV": -0.52, "lengths_Å": {"I76–H70": 2.07, "I76–Si53": 3.56}, "other_bonds_since_the_reactants": "H70–I76 formed"}, {"state": "the path's start", "is": "a minimum", "energy_eV": -0.54, "lengths_Å": {"Ge72–I76": 4.58}, "bonded_neighbours_Å": {"Ge72": "Si46 2.47, I75 2.53, I73 2.54, I74 2.61", "I76": "I74 3.24"}, "loewdin_charges_e": {"Ge72": 0.28, "I76": -0.22, "mean of all atoms": 0.04}, "moments_muB": {"cell": 1.0, "I76": 0.68, "I74": 0.28}, "gap_eV": {"r²SCAN+rVV10": 0.57, "HSE06-D3(BJ)": 1.04}, "dipole_e_Å": -0.43, "other_bonds_since_the_reactants": "I74–I76 formed"}, {"state": "the saddle", "is": "a saddle", "energy_eV": 0.24, "lengths_Å": {"Ge72–I76": 2.85}, "imaginary_wavenumber_per_cm": 51, "bonded_neighbours_Å": {"Ge72": "Si46 2.51, I75 2.58, I74 2.59, I73 2.81, I76 2.85", "I76": "Ge72 2.85"}, "loewdin_charges_e": {"Ge72": 0.28, "I76": -0.19, "mean of all atoms": 0.04}, "moments_muB": {"cell": 1.0, "I76": 0.22, "I73": 0.18, "I74": 0.12}, "gap_eV": {"r²SCAN+rVV10": 0.0, "HSE06-D3(BJ)": 0.01}, "dipole_e_Å": -0.66}, {"state": "the path's end", "is": "a minimum", "energy_eV": -0.56, "lengths_Å": {"Ge72–I76": 2.54}, "bonded_neighbours_Å": {"Ge72": "Si46 2.45, I75 2.53, I76 2.54, I74 2.61", "I76": "Ge72 2.54"}, "loewdin_charges_e": {"Ge72": 0.28, "I76": -0.05, "mean of all atoms": 0.04}, "moments_muB": {"cell": 1.0, "I73": 0.68, "I74": 0.28}, "gap_eV": {"r²SCAN+rVV10": 0.56, "HSE06-D3(BJ)": 1.03}, "dipole_e_Å": -0.43, "other_bonds_since_the_reactants": "I73–I74 formed, and Ge72–I73 parted"}]}, "structures": {"about": "Positions in Å of the reacting groups and the atoms that hold them, with the vacuum along +z. The minima and saddles are r²SCAN+rVV10's. The slab is periodic in its plane, so two bonded atoms may be printed a cell apart.", "the path's start": "Si46 3.84 4.43 14.56; Ge72 3.86 4.37 17.03; I73 5.71 5.71 18.14; I74 1.74 5.39 18.16; I75 4.01 2.09 18.12; I76 -0.19 2.81 18.50", "the saddle": "Si46 3.88 4.45 14.70; Ge72 4.00 4.52 17.21; I73 6.37 5.90 17.81; I74 2.81 6.44 18.45; I75 5.08 2.52 18.45; I76 1.55 3.12 17.62", "the path's end": "Si46 3.85 4.44 14.55; Ge72 3.89 4.39 17.00; I73 7.25 7.15 18.51; I74 4.06 6.74 18.11; I75 5.81 3.14 18.07; I76 1.81 3.44 18.09"}, "notes_on_the_results": {"doubts": ["By the path's end, Ge72–I73 parted too. The search didn't ask for that, and the energies include it."]}, "run_times": ["relaxations with the learned potential PET-MAD and D3(BJ) (75 atoms): 27 s on 8 vCPUs (Intel Xeon).", "r²SCAN+rVV10 relaxation, with the learned potential PET-MAD choosing the steps, 9 runs (71 to 76 atoms): 32 to 2,709 s each on 16 vCPUs (AMD EPYC, Intel Xeon).", "r²SCAN+rVV10 single point, with a search for lower electronic states, 12 runs (71 to 76 atoms): 50 to 659 s each on 16 vCPUs (AMD EPYC, Intel Xeon).", "search for the step's paths with the learned potential PET-MAD and D3(BJ), 2 runs (76 atoms): 1,085 to 2,189 s each on 16 vCPUs (AMD EPYC, Intel Xeon).", "starts for a second search with the learned potential PET-MAD and D3(BJ), 2 runs (76 atoms): 85 to 174 s each on 8 vCPUs (AMD EPYC, Intel Xeon).", "searches for saddles and their ends with a learned potential, and not DFT, 2 runs (76 atoms): 12 to 68 s each on one shared H100.", "search for the lowest product with the learned potential PET-MAD and D3(BJ) (76 atoms): 82 s on 16 vCPUs (AMD EPYC).", "r²SCAN+rVV10 relaxation of a molecule in the DFT code, with the learned potential PET-MAD choosing the steps, 3 runs (1 to 5 atoms): 33 to 56 s each on 8 vCPUs (AMD EPYC, AMD EPYC 9755, Intel Xeon).", "r²SCAN+rVV10 single point of a molecule in the DFT code, with a search for lower electronic states, 3 runs (1 to 5 atoms): 30 to 74 s each on 8 vCPUs (AMD EPYC, Intel Xeon).", "first guesses at the step's saddles with the learned potential PET-MAD and D3(BJ) (76 atoms): 78 s on 16 vCPUs (Intel Xeon).", "relaxations with a learned potential, and not DFT (71 atoms): 5 s on one shared H100.", "checks of the proposed structures with the learned potential PET-MAD and D3(BJ) (76 atoms): 36 s on 8 vCPUs (AMD EPYC).", "rev-vdW-DF2 single point of a molecule in the DFT code, with a search for lower electronic states, 2 runs (1 to 5 atoms): 21 to 57 s each on 8 vCPUs (AMD EPYC, AMD EPYC 9755).", "RPBE single point of a molecule in the DFT code, with a search for lower electronic states, 2 runs (1 to 5 atoms): 13 to 26 s each on 8 vCPUs (AMD EPYC, AMD EPYC 9755).", "HSE06-D3(BJ) single point of a molecule in the DFT code, with a search for lower electronic states, 2 runs (1 to 5 atoms): 38 to 60 s each on 8 vCPUs (AMD EPYC, AMD EPYC 9755).", "rev-vdW-DF2 single point, with a search for lower electronic states, 3 runs (71 to 75 atoms): 36 to 188 s each on 16 vCPUs (AMD EPYC, Intel Xeon).", "RPBE single point, with a search for lower electronic states, 3 runs (71 to 75 atoms): 39 to 577 s each on 16 vCPUs (Intel Xeon).", "HSE06-D3(BJ) single point, with a search for lower electronic states, 2 runs (71 to 75 atoms): 13 to 15 s each on one H100.", "r²SCAN+rVV10 force constants by finite differences in the DFT code, 6 runs (71 to 76 atoms): 398 to 1,011 s each on 16 vCPUs (AMD EPYC, Intel Xeon).", "r²SCAN+rVV10 force constants by finite differences in the DFT code, 2 runs (1 to 5 atoms): 93 to 137 s each on 8 vCPUs (AMD EPYC, AMD EPYC 9755).", "r²SCAN+rVV10 search for saddles and their ends in the DFT code, with the learned potential PET-MAD choosing the steps (76 atoms): 2,164 s on 16 vCPUs (AMD EPYC).", "HSE06-D3(BJ) single point, with a search for lower electronic states (75 atoms): 681 s on 16 vCPUs (Intel Xeon).", "rev-vdW-DF2 single points on 3 structures in the DFT code, with a search for lower electronic states (76 atoms): 390 s on 16 vCPUs (AMD EPYC).", "RPBE single points on 3 structures in the DFT code, with a search for lower electronic states (76 atoms): 721 s on 16 vCPUs (Intel Xeon).", "HSE06-D3(BJ) single points on 3 structures in the DFT code, with a search for lower electronic states (76 atoms): 58 s on one H100.", "single points of a molecule or a capped cluster in HSE06-D3(BJ), ωB97M-V, r²SCAN+rVV10, in a triple-zeta basis, in the DFT code, 5 runs (1 to 9 atoms): 7 to 285 s each on 8 vCPUs (AMD EPYC, Intel Xeon).", "CCSD(T) of a molecule or a capped cluster in a triple-zeta basis, with MP2 in a quadruple-zeta one, in the DFT code (8 atoms): 31 s on 16 vCPUs (AMD EPYC).", "CCSD(T) of a molecule or a capped cluster in a triple-zeta basis, with MP2 in a quadruple-zeta one, in the DFT code (1 atoms): 23 s on 8 vCPUs (Intel Xeon).", "CCSD(T) of a molecule or a capped cluster in a triple-zeta basis, with MP2 in a quadruple-zeta one, in the DFT code, 3 runs (9 atoms): 213 to 1,960 s each on 32 vCPUs (AMD EPYC, Intel Xeon).", "search for open lines to the bond with the learned potential PET-MAD and D3(BJ) (76 atoms): 369 s on 16 vCPUs (Intel Xeon).", "r²SCAN+rVV10 search for a direct attack in the DFT code, with the learned potential PET-MAD choosing the steps, 5 runs (76 atoms): 1,268 to 5,948 s each on 16 vCPUs (AMD EPYC, Intel Xeon)."]}